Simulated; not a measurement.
{"formula": "ScSnNbO6", "space_group": "P4_2nm", "property": "Seebeck coefficient against doping and temperature", "of": {"carriers": "holes"}, "method": {"name": "Boltzmann equation at a constant relaxation time, on HSE06's bands with spin–orbit coupling, as our own script fitted them to its levels and r²SCAN's", "program": "The DFT code and BoltzTraP2 26.3.1", "known_error": "In our only tests with gaps over 1 eV in r²SCAN, on three oxides and TiCoSb, whose gaps reach 2.2 eV, it fell short of all 14 measured coefficients, typically by a third. Our checks add no k-points between the lines that a note describes, so a value can occasionally be off by several times what they show, above all where many bands cross near an edge, as in a supercell."}, "notes": ["Each mass is that of one parabolic band with as many holes and the same conductivity or Seebeck coefficient.", "The values without an axis are for grains of all orientations side by side.", "While one sign of carrier conducts, the coefficient depends on how the relaxation time changes with energy, and not on its length. The second set of values has scattering in proportion to the density of states, which in doped crystals missed measurements by more, nearly always falling short, and sometimes had the wrong sign.", "The highest power factor is sought among the dopings of 10¹⁷ to 10²¹ per cm³ that give the coefficient the carriers' own sign, and leave the Fermi level within 0.5 eV of the gap.", "Doping only moves the Fermi level in the static crystal's bands, which is crude at 10²¹ per cm³. Phonon drag and polarons are left out, and whether the crystal can be so doped or so heated isn't calculated.", "The remaining notes are on the crystal's structure and ground state.", "The gap in r²SCAN is typically 20 to 30% too narrow, by our tests."], "values": {"net_doping_per_cm3": [1e+18, 1e+19, 1e+20, 1e+21], "seebeck_coefficient_microvolt_per_K": {"300 K": [568, 371, 183, 52], "600 K": [658, 460, 265, 99], "900 K": [710, 512, 316, 137]}, "seebeck_coefficient_with_scattering_by_density_of_states_microvolt_per_K": {"300 K": [524, 327, 143, 26], "600 K": [608, 410, 216, 55], "900 K": [655, 457, 261, 82]}, "seebeck_coefficient_by_axis_microvolt_per_K": {"a": {"300 K": [569, 371, 183, 53], "600 K": [658, 460, 266, 100], "900 K": [711, 513, 317, 138]}, "c": {"300 K": [568, 371, 183, null], "600 K": [657, 459, 264, 96], "900 K": [708, 510, 314, 135]}}, "conductivity_over_relaxation_time_1e18_per_ohm_m_s": {"300 K": [0.015, 0.15, 1.5, 14], "600 K": [0.015, 0.15, 1.4, 13], "900 K": [0.013, 0.13, 1.3, 12]}, "conductivity_over_relaxation_time_by_axis_1e18_per_ohm_m_s": {"a": {"300 K": [0.016, 0.16, 1.6, 14], "600 K": [0.015, 0.15, 1.5, 14], "900 K": [0.014, 0.14, 1.4, 13]}, "c": {"300 K": [0.014, 0.14, 1.4, 12], "600 K": [0.013, 0.13, 1.3, 12], "900 K": [0.012, 0.12, 1.2, 10]}}, "fermi_level_below_the_valence_band_top_eV": {"300 K": [-0.11, -0.05, 0.03, 0.19], "600 K": [-0.27, -0.15, -0.02, 0.17], "900 K": [-0.45, -0.27, -0.09, 0.15]}, "conductivity_mass_in_electron_masses": {"300 K": [1.8, 1.8, 1.8, 2.0], "600 K": [1.9, 1.9, 2.0, 2.2], "900 K": [2.1, 2.1, 2.1, 2.4]}, "seebeck_mass_in_electron_masses": {"300 K": [1.8, 1.8, 1.8, 1.7], "600 K": [1.8, 1.8, 1.8, 1.8], "900 K": [1.8, 1.8, 1.8, 1.8]}, "highest_power_factor_over_relaxation_time_1e10_W_per_m_K2_s": {"300 K": 5.4, "600 K": 14, "900 K": 23}, "doping_at_that_power_factor_per_cm3": {"300 K": 2e+20, "600 K": 5e+20, "900 K": 8e+20}, "seebeck_coefficient_at_that_power_factor_microvolt_per_K": {"300 K": 137, "600 K": 147, "900 K": 156}, "gap_of_these_bands_eV": 3.75}, "structure": {"cell": {"a": 4.772, "c": 9.456}, "sites": [["Sc", "2a", 0, 0, 0], ["Sn", "2a", 0, 0, 0.3318], ["Nb", "2a", 0, 0, 0.668], ["O", "4c", 0.1896, 0.1896, 0.5033], ["O", "4c", 0.1944, 0.1944, 0.8227], ["O", "4c", 0.2032, 0.2032, 0.1692]], "relaxed_in": "r²SCAN", "starting_structure": "a calculated one from the Alexandria database"}, "ground_state": {"method": "r²SCAN", "program": "dft", "energy_above_hull_meV_per_atom": 47, "magnetic_order": "none"}, "notes_on_the_results": {"notes": ["The bands are r²SCAN's, corrected by a fit to HSE06's own levels at 36 k-points. Near the edges the fit misses a point that is left out of it by about 2 meV, on average.", "The bands have a gap of 3.75 eV, against a gap of 2.68 eV in r²SCAN with spin–orbit coupling.", "Within 0.3 eV of their top, the valence bands have maxima at Γ (one valley).", "The sums count the calculated bands' states within 1.2 eV of the band edges, with BoltzTraP2's limit on the Fermi function's argument (fd._FD_XMAX) set to 60. For the second set, our script finds the mean squared velocity at each energy in bins of 0.005 meV, on up to eight randomly shifted k-meshes.", "BoltzTraP2 interpolated the bands from 239 k-points that symmetry leaves distinct, and misses further points near the edges by about 1 meV. The crystal's lattice planes lie up to 9.5 Å apart, so each k-point near a band edge was put on a line of 12 across the zone, at right angles to those planes. As a check, the sums were repeated with lines of half as many, and with a Fourier series that is smoother from one line to the next, each time with other random shifts. That changes the given tables of Seebeck coefficients and conductivities by 5% or less, with a coefficient's size taken as at least 86 μV/K and at most 500. Any that it changes by over 5%, or doesn't give, is null, as is an axis's coefficient wherever its conductivity is. So is any mass or power factor that rests on one, or itself changes by over 10%, or whose best doping isn't settled."]}, "run_times": {"this_property": ["r²SCAN+SOC single point with band energies, 4 runs (18 atoms, 75 k-points): from 19 s (bands at 28 k-points) to 45 s (bands at 55 k-points) on 16 vCPUs (Intel Xeon), summing to 1.9 min.", "Gaussian-process model of a hybrid's correction to the bands, 3 runs: 2 s each on 4 vCPUs (Intel Xeon), summing to 6 s.", "HSE06+SOC single point with band energies, 2 runs (18 atoms, 18 k-points, light settings): 3.6 min (bands at 18 k-points) and 3.9 min (bands at 12 k-points) on 16 vCPUs (Intel Xeon).", "r²SCAN+SOC single point with band energies, 2 runs (18 atoms, 75 k-points, bands at 80 k-points): 58 to 61 s each on 16 vCPUs (Intel Xeon).", "BoltzTraP2, band interpolation and Boltzmann transport, 3 runs (18 atoms, 24 bands): from 35 s (165 irreducible k-points) to 43 s (239 irreducible k-points) on 4 vCPUs, summing to 1.9 min.", "BoltzTraP2, band interpolation and search for valleys (18 atoms, 24 bands, 85 irreducible k-points): 3 s on 4 vCPUs (Intel Xeon).", "Together these used 3.2 vCPU-hours."]}}